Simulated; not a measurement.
{"formula": "MgAg3Zn8", "space_group": "P3m1", "property": "Bader charges", "method": {"name": "r²SCAN, with Bader's analysis of the density", "program": "our DFT code", "known_error": "In our tests on over 100 crystals, our DFT code's and VASP's mean charges of an element differed by 0.01 e in the median, and by about 0.3 e at most, in perchlorates, where our DFT code's match a calculation with all the electrons."}, "notes": ["Sites are numbered by element in the order of the structure's list, and are given only where an element's atoms differ by 0.05 e or more.", "A Bader charge is not an oxidation state: in a salt it's usually smaller, and in an alloy it also counts how the atoms share the space.", "Our own script averages the atoms' charges, and gives any maximum of the density on a bond between two like atoms of a non-metal or metalloid to those atoms.", "Electrons between the atoms, as in an electride, count as an atom's unless the density has a maximum there."], "structure": {"cell": {"a": 5.046, "c": 8.285}, "sites": [["Mg", "1a", 0, 0, 0], ["Ag", "1a", 0, 0, 0.3718], ["Ag", "1b", "1/3", "2/3", 0.4995], ["Ag", "1b", "1/3", "2/3", 0.882], ["Zn", "1c", "2/3", "1/3", 0.4406], ["Zn", "1c", "2/3", "1/3", 0.9392], ["Zn", "3d", 0.497, 0.503, 0.1923], ["Zn", "3d", 0.8366, 0.1634, 0.6884]], "relaxed_in": "r²SCAN", "starting_structure": "a calculated one from the Alexandria database"}, "values": {"mean_charges_e": {"Mg": 1.6, "Ag": -0.22, "Zn": -0.12}, "charges_of_unlike_sites_e": {"Ag1": -0.2, "Ag2": -0.09, "Ag3": -0.37, "Zn1": 0.0, "Zn2": -0.38, "Zn3": -0.14, "Zn4": -0.04}, "mean_basin_volumes_Å3": {"Mg": 6.2, "Ag": 19.3, "Zn": 14.8}}, "ground_state": {"method": "r²SCAN", "program": "our DFT code", "energy_above_hull_meV_per_atom": 3, "magnetic_order": "none"}, "run_times": {"this_property": ["Our DFT code, r²SCAN single point with Bader charges (12 atoms, 576 k-points): 47 s on 4 vCPUs (AMD EPYC)."]}}